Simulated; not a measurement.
{"formula": "Zr2Au3", "space_group": "P4/nmm", "property": "Mössbauer parameters", "of": {"nucleus": "197Au"}, "method": {"name": "r²SCAN", "program": "dft", "known_error": "Those of linear gold(I) were 11 to 38% too small, and those of square-planar gold(III) up to 1.9 mm/s off, most of all where the measured one is near zero. These runs use the DFT code's usual PAW data, as the ground state did."}, "notes": ["The hyperfine field rests on the calculated magnetic order, leaves out its orbital and dipolar parts, which can be as large, and isn't given as a value. It has hardly been tested at this nucleus, and may be several times off.", "Spin–orbit coupling is left out, which can move the gradients at and beside Au. In our tests it moved some heavy elements' by next to nothing, and Bi's in Bi₂Se₃ by over half.", "The gradients are those of the magnetic state, whose order, uneven filling of the orbitals or slight distortion can give a site a gradient or an asymmetry that the structure's symmetry forbids.", "The line was fitted to shifts from −1.47 to +2.45 mm/s, so one outside that range may be further off."], "caution": "The crystal's structure or ground state is in some doubt; see the notes after the results.", "structure": {"origin_choice": 2, "cell": {"a": 3.56, "c": 15.168}, "sites": [["Zr", "2c", 0.25, 0.25, 0.0629], ["Zr", "2c", 0.25, 0.25, 0.6464], ["Au", "2c", 0.25, 0.25, 0.258], ["Au", "2c", 0.25, 0.25, 0.4526], ["Au", "2c", 0.25, 0.25, 0.8432]], "relaxed_in": "r²SCAN", "starting_structure": "a calculated one, made by putting other elements into a structure from the Materials Project or the Crystallography Open Database and relaxing it with the learned potential PET-OMat"}, "values": {"sites": {"Au1": {"isomer_shift_mm_per_s": null, "quadrupole_splitting_mm_per_s": -0.31, "Vzz_1e21_V_per_m2": -2.89, "asymmetry": 0, "Vzz_axis": "along c (along its bonds to Au and Zr)", "contact_hyperfine_field_T": null}, "Au2": {"isomer_shift_mm_per_s": null, "quadrupole_splitting_mm_per_s": -0.54, "Vzz_1e21_V_per_m2": -5.05, "asymmetry": 0, "Vzz_axis": "along c (along its bonds to Au and Zr)", "contact_hyperfine_field_T": null}, "Au3": {"isomer_shift_mm_per_s": null, "quadrupole_splitting_mm_per_s": -1.94, "Vzz_1e21_V_per_m2": -18.3, "asymmetry": 0, "Vzz_axis": "along c (towards a neighbouring Zr)", "contact_hyperfine_field_T": null}}}, "ground_state": {"method": "r²SCAN", "program": "dft", "energy_above_hull_meV_per_atom": 20, "magnetic_order": "ferromagnetic", "kind_of_order_is_decided_in_this_method": false}, "notes_on_the_results": {"notes": ["The parameters are for atoms at rest. Velocities are for the γ ray of 77.3 keV. The splitting has the sign of eQVzz, for the ground level's tabulated quadrupole moment Q of +547 mb (Stone, IAEA, INDC(NDS)-0833, 2021). A site's number counts its element's sites in the structure's order.", "At Au1 the isomer shift comes out as +4.38 mm/s.", "At Au1 the calculation gives a contact hyperfine field of −8.5 T, counted as positive along the crystal's net spin moment.", "At Au2 the isomer shift comes out as +4.09 mm/s.", "At Au2 the calculation gives a contact hyperfine field of −12.7 T, counted as positive along the crystal's net spin moment.", "At Au3 the isomer shift comes out as +4.94 mm/s.", "At Au3 the calculation gives a contact hyperfine field of −1.4 T, counted as positive along the crystal's net spin moment.", "By Löwdin's projections in the DFT code, Au1's d orbitals hold 9.58 electrons, and dxy + dx²−y² − (dxz + dyz)/2 − dz² is +0.03, with z along the axis of Vzz; Au2's d orbitals hold 9.58 electrons, and dxy + dx²−y² − (dxz + dyz)/2 − dz² is +0.04, with z along the axis of Vzz; Au3's d orbitals hold 9.57 electrons, and dxy + dx²−y² − (dxz + dyz)/2 − dz² is +0.04, with z along the axis of Vzz. These counts move charge from anions to cations, so they compare only between sites with like neighbours, and to about 0.03 electron. A positive imbalance makes Vzz more positive, but uneven p orbitals, which aren't counted, often outweigh it.", "The isomer shift is against a source in Pt, from the density at the nucleus by a straight line that is fitted to the measured shifts of 12 sites. It misses those by nearly a fifth of their range, so the shift isn't given as a value.", "The remaining notes are on the crystal's structure and ground state.", "The magnetic order is undecided, since the lowest states are too close to rank with confidence. DFT often gives a metal weak moments that the real one lacks, so this one's may not be real."]}, "run_times": {"this_property": ["r²SCAN single point with electric field gradients (10 atoms, 2,048 k-points, spin-polarised): 1.9 min on 16 vCPUs (Intel Xeon).", "r²SCAN single point with electric field gradients on a coarser k-mesh as a check (10 atoms, 972 k-points, spin-polarised): 3.9 min on 4 vCPUs (Intel Xeon).", "r²SCAN single point (10 atoms, 484 k-points, spin-polarised): 37 s on 16 vCPUs (AMD EPYC).", "Together these used 56 vCPU-minutes."]}}